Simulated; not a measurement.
{"formula": "P", "space_group": "C2/m", "property": "refractive index and optical absorption", "method": {"name": "r²SCAN+rVV10 by independent particles, moved to HSE06's gap, without excitons, local fields, phonons or spin–orbit coupling", "program": "dft", "known_error": "In our tests on three crystals of molecules or rare-gas atoms the refractive index was 6 to 9% too high, partly because their relaxed cells are denser than the measured ones."}, "notes": ["The onsets rest on HSE06's gap, which is too narrow in such crystals, and leave out excitons, which lower a real edge and so take back much of that error, or reverse it. In our two tests, that gap lay 0.3 and 0.4 eV above the measured edge of absorption.", "Coordinates of k are in the reciprocal axes of the conventional cell.", "The remaining notes are on the crystal's structure and ground state.", "In a crystal of molecules, the gap in r²SCAN+rVV10 was typically 35 to 45% narrower than by G₀W₀ in our tests."], "caution": "The crystal's structure or ground state is in some doubt; see the notes after the results.", "values": {"refractive_index_at_long_wavelengths": 2.49, "electronic_permittivity": 6.18, "refractive_index_at_589_nm": 2.63, "refractive_index_at_589_nm_by_polarisation": {"at 32° from c": 2.6, "at 32° from a": 2.62, "along b": 2.67}, "birefringence_at_long_wavelengths": 0.054, "birefringence_at_589_nm": 0.07, "abbe_number": 14, "onset_of_direct_absorption_at_1_per_μm_eV": 3.84, "onset_above_band_gap_eV": 0.47, "onset_of_direct_absorption_at_10_per_μm_eV": 4.2, "direct_absorption_at_589_nm_per_μm": 0, "efficiency_of_an_ideal_solar_cell_0.5_μm_thick_by_direct_absorption_percent": 0.2}, "measured": ["Measured on P (cubic): refractive index 2.12 (at 589 nm).", "Measured on P (tetragonal red (red P-IV)): refractive index 2.72 (single crystal, in the basal plane).", "Measured on P (white, I-43m): refractive index 2.144 (at 589 nm, 298 K).", "Measured on P (white, cubic, I-43m): refractive index 2.1463.", "Measured on P (phase not stated): refractive index 2.72 (at 589 nm, in the basal plane, uniaxial form).", "Measured on P (black phosphorus, Cmce): size of the birefringence 0.245 (at 520 nm)."], "structure": {"cell": {"a": 9.238, "b": 8.265, "c": 5.422, "beta": 90.28}, "sites": [["P", "4i", 0.1488, 0, 0.2559], ["P", "4i", 0.2837, 0, 0.9244], ["P", "8j", 0.1452, 0.3674, 0.7457]], "relaxed_in": "r²SCAN+rVV10", "starting_structure": "a calculated one from the Materials Project"}, "ground_state": {"method": "r²SCAN+rVV10", "program": "dft", "energy_above_hull_meV_per_atom": 171, "magnetic_order": "none"}, "notes_on_the_results": {"notes": ["Every transition is moved up by 0.57 eV, which makes the least direct gap 3.74 eV, as in HSE06. The band gap in HSE06 is 3.37 eV, and without phonons nothing is absorbed between the two.", "The transition across r²SCAN+rVV10's least direct gap, at a point near k = (0.23, 0, −0.1), is weak: its Kane energy 2|p|²/m is 0.35 eV, as a mean over polarisations. The first transition at that point whose mean Kane energy is 1 eV or more lies 0.83 eV higher.", "Some polarisation reaches 1 per μm at 3.76 eV, and at 3.96 eV all of them do, a spread of 0.21 eV.", "Up to 11 eV, the mean ε₂, smoothed, has peaks of 14 at 5.5 eV and 5.4 at 9.1 eV.", "The remaining notes are on the crystal's structure and ground state.", "The crystal lies 171 meV per atom above another structure of this formula, in space group P2/c, whose strongest bonds, judged by their lengths, form layers."]}, "run_times": {"this_property": ["HSE06 single point with band energies (8 atoms, 54 k-points, bands at 7 k-points): 82 s on 16 vCPUs (AMD EPYC).", "r²SCAN+rVV10 single point with independent-particle optics, 2 runs (8 atoms, 80 k-points): 12 s (1 k-point for the optics, 17 empty bands) and 93 s (38 empty bands) on 4 vCPUs (AMD EPYC).", "Together these used 29 vCPU-minutes."]}}